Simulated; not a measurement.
{"formula": "AgNiF6", "space_group": "R-3", "property": "magnetic ground state among collinear orders", "method": {"name": "r²SCAN+U (U = 2.4 eV on Ni)", "program": "dft", "known_error": "On oxides and halides with a U in our tests, it told rightly whether a magnet has a net moment or is an antiferromagnet in 158 of 184, missed measured ordered moments by 0.3 μB on average, and gave an order to 10 of 11 that really have none. Its competing phases and elements may have used any of our builds. Put on one zero, their energies agreed within 0.13 meV per atom in nine of ten, but about one magnetic run in fifty ended in another state."}, "notes": ["The moments are spins alone, and a site's is that within a sphere whose radius is about 0.4 of its atom's shortest bond."], "caution": "Some of these results are doubtful; see the notes after them.", "values": {"magnetic_order": "ferrimagnetic", "kind_of_order_is_decided_in_this_method": false, "net_moment_μB_per_formula_unit": 1.0, "magnetisation_T": 0.12, "site_moments_μB": {"Ag": 0.74, "Ni": [0.5, -1.36], "F": [0.18, 0.04]}, "list_of_orders": [{"order": "the ground state's order (spins opposed in half of the Ag–Ni pairs at 3.66 Å, none of the Ag–Ag pairs at 4.95 Å and none at 5.38 Å)", "energy_meV_per_magnetic_atom": -6.4}, {"order": "parallel spins (1.5 μB on Ni)", "energy_meV_per_magnetic_atom": 0}, {"order": "spins opposed in 1/3 of the Ag–Ni pairs at 3.66 Å, 2/3 of the Ag–Ag pairs at 4.95 Å and 2/3 at 5.38 Å (0.6 μB on Ag and 1.5 μB on Ni)", "energy_meV_per_magnetic_atom": 4.7}]}, "structure": {"cell": {"a": 4.978, "c": 13.707}, "sites": [["Ag", "3a", 0, 0, 0], ["Ni", "3b", 0, 0, 0.5], ["F", "18f", 0.0247, 0.3693, 0.2453]], "relaxed_in": "r²SCAN+U (U = 2.4 eV on Ni)", "starting_structure": "a calculated one from the Alexandria database"}, "ground_state": {"method": "r²SCAN+U", "program": "dft", "energy_above_hull_meV_per_atom": 26}, "notes_on_the_results": {"notes": ["By their coarse meshes of k-points, the list's energies can be several meV off.", "The magnetic order is undecided, since the states that were compared may fill their orbitals differently. The values are for the one that ends lowest. Spins are opposed in all of the Ag–Ni pairs at 3.67 Å and in none of the Ag–Ag pairs at 4.98 Å.", "This is the lowest state found from 11 collinear starts. The list's distances and energies, per magnetic atom, are from rougher runs with fewer k-points, on the structure relaxed from parallel spins. With the two compared states relaxed and with the full k-points, this state lies 48 meV per magnetic atom below parallel spins. The list leaves out further states, from +13.1 up. The atoms that count as magnetic here are all of the Ag and half of the Ni.", "This order drops a symmetry axis through the Ag ions, whose partly filled d level can then take a filling of its orbitals that parallel spins may have missed. So its difference from parallel spins may not be a coupling of the spins, and the order is in doubt.", "In its magnetic order, a distortion shifts atoms by up to 0.06 Å, which is averaged out in the structure that is given. Before that averaging, half of Ni has 6 F at 1.80 Å and half has 6 F at 1.90 Å; Ag has 6 F (3 at 2.04 and 3 at 2.13 Å).", "The electrons with a U may settle in several states, and this is the lowest that a search found in this cell.", "The crystal has moments on Ag, which has no U, and in our tests on such compounds the gap in r²SCAN+U was typically a third of HSE06's."]}}